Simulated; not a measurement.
{"formula": "Rb2PuHfTe4", "space_group": "P2/m", "property": "band gap", "method": {"name": "HSE06, without phonons or spin–orbit coupling", "program": "dft", "known_error": "In our tests HSE06 left no gap in two magnets that are measured to have one of about 1 eV or more."}, "notes": ["The calculation keeps the crystal's symmetry, so it could miss a gap that needs orbitals or charges to order, or atoms to pair.", "The remaining notes are on the crystal's structure and ground state.", "A partly filled 5f shell has several states in r²SCAN, and a calculation can end in one that is up to 0.1 eV per atom above the lowest, with another gap and another ranking of the magnetic orders. In our tests, r²SCAN's volumes for metals with moments on plutonium ran from 6% too small to 10% too large.", "The ground state's moments on plutonium are the spins alone, without the orbital moments that spin–orbit coupling brings. The real moments on plutonium, and their order, may be quite different, and in many such metals they vanish.", "DFT can miss strong correlation in the 5f bands of plutonium, so the real states at the Fermi level may be quite different.", "r²SCAN+rVV10 can give a metal moments that are too large, or that the real one lacks, and can choose the wrong order."], "caution": "Some of these results are doubtful; see the notes after them.", "structure": {"cell": {"a": 7.647, "b": 4.36, "c": 8.845, "beta": 106.21}, "sites": [["Rb", "1a", 0, 0, 0], ["Rb", "1e", 0.5, 0.5, 0], ["Pu", "1f", 0, 0.5, 0.5], ["Hf", "1g", 0.5, 0, 0.5], ["Te", "2m", 0.2558, 0, 0.7039], ["Te", "2n", 0.2872, 0.5, 0.3051]], "relaxed_in": "r²SCAN+rVV10", "starting_structure": "a calculated one from the Alexandria database"}, "values": {"band_gap_eV": 0.0}, "ground_state": {"method": "r²SCAN+rVV10", "program": "dft", "energy_above_hull_meV_per_atom": 33, "band_gap_eV": 0.0, "band_gap_with_spin_orbit_eV": 0.0, "magnetic_order": "antiferromagnetic", "kind_of_order_is_decided_in_this_method": false}, "notes_on_the_results": {"notes": ["HSE06's state is the lower of two that were found with the d or f orbitals filled differently, by 1 meV per atom.", "The remaining notes are on the crystal's structure and ground state.", "The magnetic order is undecided, since the lowest states are too close to rank with confidence."]}, "run_times": {"this_property": ["HSE06 single point with band energies, 2 runs (16 atoms, 30 k-points, bands at 10 k-points, spin-polarised): 48 min to 1.7 h each on 32 vCPUs (Intel Xeon).", "PBEsol+U single point, 3 runs (16 atoms, 6 k-points, spin-polarised): 16 to 48 s each on 4 vCPUs (Intel Xeon), summing to 85 s.", "PBEsol+U search for the lowest filling of the orbitals (16 atoms, 6 k-points, spin-polarised, light settings): 2.1 min on 4 vCPUs (Intel Xeon).", "Together these used 82 vCPU-hours."]}}